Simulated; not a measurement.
{"formula": "Ba6IrP2I3", "space_group": "C2/m", "property": "Mössbauer parameters", "of": {"nucleus": "193Ir"}, "method": {"name": "r²SCAN+rVV10", "program": "dft", "known_error": "These runs use's own PAW data, which differ from the ground state's."}, "notes": ["Spin–orbit coupling is left out, which can move the gradients at and beside Ir and I. In our tests it moved some heavy elements' by next to nothing, and Bi's in Bi₂Se₃ by over half.", "The remaining notes are on the crystal's structure and ground state.", "In our tests on compounds of Rh, Ir, Pd, Pt or Au with oxygen or a halogen, the gap in r²SCAN+rVV10 was typically 30 to 50% narrower than HSE06's, which may itself be too wide."], "structure": {"cell": {"a": 8.048, "b": 13.938, "c": 8.687, "beta": 107.99}, "sites": [["Ba", "4i", 0.2574, 0, 0.8022], ["Ba", "8j", 0.2274, 0.1617, 0.197], ["Ir", "2a", 0, 0, 0], ["P", "4g", 0, 0.3335, 0], ["I", "2d", 0, 0.5, 0.5], ["I", "4h", 0, 0.1691, 0.5]], "relaxed_in": "r²SCAN+rVV10", "starting_structure": "a calculated one from the Alexandria database"}, "values": {"sites": {"Ir": {"isomer_shift_mm_per_s": 3.26, "quadrupole_splitting_mm_per_s": -0.13, "Vzz_1e21_V_per_m2": -0.85, "asymmetry": 0.06, "Vzz_axis": "at 56° to its shortest bond (to Ba)"}}}, "ground_state": {"method": "r²SCAN+rVV10", "program": "dft", "energy_above_hull_meV_per_atom": 0, "magnetic_order": "none"}, "notes_on_the_results": {"notes": ["The parameters are for atoms at rest. Velocities are for the γ ray of 73 keV. The splitting has the sign of eQVzz, for the ground level's tabulated quadrupole moment Q of +751 mb (Stone, IAEA, INDC(NDS)-0833, 2021).", "By Löwdin's projections in the DFT code, Ir's d orbitals hold 8.45 electrons, and dxy + dx²−y² − (dxz + dyz)/2 − dz² is −0.01, with z along the axis of Vzz. These counts move charge from anions to cations, so they compare only between sites with like neighbours, and to about 0.03 electron. A positive imbalance makes Vzz more positive, but uneven p orbitals, which aren't counted, often outweigh it.", "The isomer shift is against Ir metal, from the density at the nucleus by a straight line that is fitted to the measured shifts of 7 sites. So few sites make the known error itself unsure, and five of them are complex ions, which we calculated in salts of our own choice."]}, "run_times": {"this_property": ["r²SCAN+rVV10 single point with electric field gradients (12 atoms, 100 k-points): 52 s on 4 vCPUs (Intel Xeon).", "r²SCAN+rVV10 single point (12 atoms, 100 k-points): 9 s on 16 vCPUs (AMD EPYC).", "Together these used 5.9 vCPU-minutes."]}}